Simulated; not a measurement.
{"formula": "BaLaSb2Se6", "space_group": "P2_1/c", "property": "relaxed structure and formation energy", "method": {"name": "r²SCAN+rVV10", "program": "dft"}, "notes": ["A learned potential took the relaxation's first steps, and DFT finished it. No distortion of lower symmetry was looked for, except any that an order of spins or orbitals brings, so the crystal may be unstable against one.", "The values with spin–orbit coupling rest on a further run, with no atom moved. All the others leave it out.", "The hull is built from a list of measured and predicted phases of these elements, in the same method. Most of those were relaxed by a learned potential and then loosely by DFT, which in a few left the potential's cell as it was.", "A label such as Sb1 counts that element's sites, in the structure's order.", "The formation energy is relative to bcc Ba, double hcp La, rhombohedral Sb and trigonal Se.", "Our list of phases has no other structure of this formula, so none was compared.", "Without spin–orbit coupling, a narrow gap in r²SCAN+rVV10 of a compound of Sb, Te, Hg or Tl can be too wide as well as too narrow."], "structure": {"cell": {"a": 4.397, "b": 15.309, "c": 16.874, "beta": 92.68}, "sites": [["Ba", "4e", 0.2378, 0.2101, 0.3273], ["La", "4e", 0.2046, 0.1268, 0.5929], ["Sb", "4e", 0.202, 0.6304, 0.4732], ["Sb", "4e", 0.2303, 0.5263, 0.6967], ["Se", "4e", 0.1692, 0.5337, 0.2055], ["Se", "4e", 0.1943, 0.0875, 0.9104], ["Se", "4e", 0.2465, 0.1715, 0.1281], ["Se", "4e", 0.2686, 0.7086, 0.0226], ["Se", "4e", 0.2797, 0.6734, 0.7791], ["Se", "4e", 0.3269, 0.0137, 0.4418]], "relaxed_in": "r²SCAN+rVV10", "before_relaxation": {"source": "a calculated one from the Materials Project", "space_group": "P2_1/c", "cell": {"a": 4.43, "b": 15.461, "c": 17.102, "beta": 92.81}, "sites": [["Ba", "4e", 0.2386, 0.2093, 0.3278], ["La", "4e", 0.2062, 0.1269, 0.593], ["Sb", "4e", 0.2037, 0.6305, 0.4735], ["Sb", "4e", 0.2308, 0.5271, 0.6967], ["Se", "4e", 0.1716, 0.532, 0.2047], ["Se", "4e", 0.199, 0.0871, 0.9107], ["Se", "4e", 0.2507, 0.1713, 0.1275], ["Se", "4e", 0.2673, 0.7071, 0.0217], ["Se", "4e", 0.2782, 0.6742, 0.7798], ["Se", "4e", 0.3256, 0.0128, 0.4415]]}}, "values": {"formation_energy_eV_per_atom": -1.282, "energy_above_hull_meV_per_atom": 0, "cohesive_energy_eV_per_atom": 4.11, "band_gap_eV": 0.76, "gap_is_direct": false, "least_direct_gap_eV": 1.27, "density_g_per_cm3": 5.82, "volume_Å3_per_atom": 28.36, "magnetic_order": "none", "formation_energy_with_spin_orbit_eV_per_atom": -1.278, "band_gap_with_spin_orbit_eV": 0.74, "least_direct_gap_with_spin_orbit_eV": 1.24, "dimensions_of_bonding": 3, "is_polar": false, "nearest_neighbours_Å": {"Se–Se": 2.46, "Sb–Se": 2.61, "La–Se": 3.05, "Ba–Se": 3.26}, "neighbours": {"Ba": "9 Se at 3.26 to 3.81 Å", "La": "9 Se at 3.05 to 3.34 Å", "Sb1": "5 Se at 2.61 to 3.29 Å [1 more Se at 3.50 Å]", "Sb2": "6 Se (3 at 2.63 to 2.70 and 3 at 3.18 to 3.31 Å)", "Se1": "2 Sb at 2.63 and 3.18 Å, 1 La at 3.11 Å and 2 Ba at 3.27 and 3.81 Å", "Se2": "4 Sb (2 at 2.70 to 2.77 and 2 at 3.29 to 3.31 Å, the nearest two 97° apart) and 1 Ba at 3.41 Å", "Se3": "3 Sb (1 at 2.62, 1 at 3.10 and 1 at 3.24 Å), 1 La at 3.15 Å and 1 Ba at 3.42 Å", "Se4 and Se5": "1 Sb at 2.61 to 2.65 Å, 2 La at 3.05 to 3.34 Å and 2 Ba at 3.26 to 3.45 Å", "Se6": "1 Se at 2.46 Å, 3 La (1 at 3.05, 1 at 3.15 and 1 at 3.21 Å) and 1 Ba at 3.59 Å"}, "lowest_mixture_of_other_formulas": [{"formula": "BaSb2Se4", "space_group": "P2_1/c", "share_of_atoms": 0.7, "formation_energy_eV_per_atom": -0.944, "structure_is_from": "the Materials Project"}, {"formula": "LaSe2", "space_group": "P2_1/c", "share_of_atoms": 0.3, "formation_energy_eV_per_atom": -2.043, "structure_is_from": "the Materials Project"}], "energy_above_that_mixture_meV_per_atom": -8}, "notes_on_the_results": {"notes": ["Its formula gives only the ratio of its atoms. Judged by their distances, some form Se2 groups.", "Through its 9 Se, Ba shares faces with 2 Ba, 2 La and 1 Sb, edges with 2 La and 4 Sb, and corners with 4 La and 4 Sb. Through its 9 Se, La shares faces with 2 Ba and 2 La, edges with 2 Ba, 2 La and 4 Sb, and corners with 4 Ba and 1 Sb. Through its 5 Se, Sb1 shares edges with 2 Ba, 2 La and 3 Sb, and corners with 2 Ba and 4 Sb (Sb–Se–Sb 89 to 168°). Through its 6 Se, Sb2 shares a face with 1 Ba, edges with 2 Ba, 2 La and 3 Sb, and corners with 2 Ba, 1 La and 4 Sb (Sb–Se–Sb 89 to 168°).", "The relaxed crystal is itself among the listed phases, one from the Materials Project, and the Materials Project or the COD lists a sample in its space group.", "No moments survive from a start with parallel spins.", "The band gap is indirect, from the zone-boundary point k = (0.5, 0, 0) to a point near k = (0.01, 0.02, 0.46). The least direct gap lies at a point near k = (0.02, 0, 0.43). Here k is in the reciprocal axes of the conventional cell."], "on_the_method": {"known_error": "On compounds with a large volume per atom in our tests, it missed measured formation enthalpies by 0.06 eV per atom and volumes by 1.7% on average. Its competing phases and elements may have used any of our builds. Put on one zero, their energies agreed within 0.13 meV per atom in nine of ten, but about one magnetic run in fifty ended in another state."}}, "run_times": {"relaxation_and_ground_state": ["The learned potential PET-MAD, first guess at the structure, which DFT may not use (40 atoms): 14 s on 4 vCPUs (Intel Xeon).", "r²SCAN+rVV10 single point, 4 runs (40 atoms): from 13 s (12 k-points) to 34 s (48 k-points) on 16 vCPUs (AMD EPYC), summing to 92 s.", "r²SCAN+rVV10 relaxation (40 atoms, 16 k-points, 7 steps): 41 s on 16 vCPUs (AMD EPYC).", "r²SCAN+rVV10 single point with band energies, 5 runs (40 atoms, 24 k-points): from 24 s (bands at 10 k-points) to 74 s (bands at 75 k-points) on 16 vCPUs (AMD EPYC), summing to 3.6 min.", "r²SCAN+rVV10+SOC single point with band energies (40 atoms, 12 k-points, bands at 16 k-points): 2.3 min on 16 vCPUs (AMD EPYC).", "Together these used 2.2 vCPU-hours."]}}